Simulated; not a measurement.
{"formula": "BiSbTeSe2", "space_group": "R3m", "property": "the electronic permittivity and Born charges in a chosen functional, on the same structure", "method": {"name": "the electrons' response, starting from the crystal as relaxed in r²SCAN+rVV10", "program": "our DFT code", "settings": {"functional": "pbesol"}, "run_in": "PBEsol", "as_run": ["Our DFT code calculated the response to a field by perturbation theory in PBEsol, on the structure from r²SCAN+rVV10."], "by_quantity": ["birefringence: PBEsol, on the structure from r²SCAN+rVV10, of the electrons alone, at long wavelengths; in size", "electronic permittivity: PBEsol, on the structure from r²SCAN+rVV10", "refractive index: PBEsol, on the structure from r²SCAN+rVV10, of the electrons alone, at long wavelengths"], "in_general": "Perturbation theory in the chosen functional, with no U, gives the electrons' response to a uniform field, with local fields and exchange and correlation. The structure and magnetic order stay the ground state's, so a difference between functionals is the electrons' alone. Against about 20 crystals' measurements, the mean permittivity in PBEsol was typically 10% high, in r²SCAN 4% high and in HSE06 2% off, more at narrow gaps. Our DFT code, or in a repeat VASP, gives the permittivity and the Born charges, and our own scripts impose the crystal's symmetry and the charges' sum rule, and take square roots for the indices.", "caveats": ["The real crystal has Bi and Sb mixed on one site, and Te and Se on another. This is an ordered model of it, with one element in each plane."]}, "notes": ["Our DFT code calculated the response to a field by perturbation theory in PBEsol, on the structure from r²SCAN+rVV10."], "values": {"electronic_permittivity_in_PBEsol": 25.6, "refractive_index_in_PBEsol": 5.06, "birefringence_in_PBEsol": 1.188}, "structure": {"cell": {"a": 4.174, "c": 29.811}, "sites": [["Bi", "3a", 0, 0, 0], ["Sb", "3a", 0, 0, 0.2084], ["Te", "3a", 0, 0, 0.817], ["Se", "3a", 0, 0, 0.3854], ["Se", "3a", 0, 0, 0.6035]], "relaxed_in": "r²SCAN+rVV10", "starting_structure": "a calculated one, made by putting other elements into a structure from the Materials Project or the Crystallography Open Database and relaxing it with the learned potential PET-OMat"}, "notes_on_the_results": {"notes": ["Electronic permittivity ε∞, with the ions held: 29.42 in the plane of a and b and 17.95 along c, with a mean of 25.60. Well below the gap and above the vibrations, the mean gives a refractive index of 5.060, and the birefringence is 1.188, with the lower index for a field along c.", "Born charges in e, as means over directions: Bi +5.80 (principal values +2.76, +7.32 and +7.32), Sb +4.90 (principal values +2.36, +6.17 and +6.17), Te −2.09 (principal values −3.09, −3.09 and −0.10), Se1 −3.77 (principal values −4.91, −4.91 and −1.49), Se2 −4.83 (principal values −5.49, −5.49 and −3.53)."]}, "run_times": {"this_calculation": ["Our DFT code, PBEsol single point (5 atoms, 338 k-points): 11 s on 4 vCPUs (AMD EPYC).", "Our DFT code, PBEsol DFPT permittivity and Born charges with their ground state (5 atoms, 338 k-points, 1,352-point k-mesh for the density and further k-points of its own for the field's response): 71 s on 16 vCPUs (AMD EPYC).", "Together these used 20 vCPU-minutes."]}}